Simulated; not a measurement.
{"formula": "Ca2AgSbS4", "space_group": "Fmm2", "property": "second-order optical susceptibility", "method": {"name": "r²SCAN perturbation theory to third order, for the electrons at low frequency with the ions held", "program": "The DFT code, with our own scripts for the figures over directions", "known_error": "In our tests on CdTe, ZnGeP₂, GaAs and ZnO, whose gaps in r²SCAN are under 1.5 eV, the largest entries were 1.2, 1.2, 1.35 and 3.2 times those measured with infrared light (ZnO's by Zu et al., arXiv:2304.14532), and a smaller entry was far rougher."}, "notes": ["The response has local fields but no excitons, and keeps r²SCAN's own gap, which is about 1.2 eV on its k-mesh, though a mesh can miss the band edges.", "d is half of χ⁽²⁾, in Voigt's notation with x, y and z along a, b and c. Symmetry, and Kleinman's at low frequency, gives the entries that aren't listed, and all change sign in the inverted crystal.", "A powder's d is Kurtz and Perry's root mean square over orientations, which ignores phase matching. The largest d is a size, without its sign.", "A direction in square brackets is a lattice vector's.", "The values leave out spin–orbit coupling.", "The remaining notes are on the crystal's structure and ground state.", "r²SCAN puts Cu's and Ag's filled d levels too high, so such a compound's gap is typically 0.6 to 1.1 eV too narrow, and can close."], "caution": "Some of these results are doubtful; see the notes after them.", "structure": {"cell": {"a": 7.994, "b": 11.362, "c": 8.059}, "sites": [["Ag", "4a", 0, 0, 0], ["Ca", "8b", 0.25, 0.25, 0.2162], ["Sb", "4a", 0, 0, 0.4883], ["S", "8c", 0, 0.2444, 0.4684], ["S", "8d", 0.2283, 0, 0.6943]], "relaxed_in": "r²SCAN", "starting_structure": "a calculated one from the Alexandria database"}, "values": {"powder_d_pm_per_V": 17.5, "largest_d_with_pump_and_harmonic_polarised_alike_pm_per_V": 23.9, "light_polarised_for_that_d": "along [011]", "d_pm_per_V": {"d32": -20.4, "d31": -14.3, "d33": -1.98}, "refractive_indices_for_light_polarised": {"along a": 2.878, "along b": 2.939, "along c": 2.679}, "miller_ratio_pm_per_V": 0.05}, "ground_state": {"method": "r²SCAN", "program": "dft", "energy_above_hull_meV_per_atom": 13, "magnetic_order": "none"}, "notes_on_the_results": {"notes": ["Miller's ratio is the powder's d over the cube of the mean linear susceptibility. The run bounds its own numerical error at 0.29 pm/V in an entry of d.", "A polar vibration, at 15i cm⁻¹, is too near zero to tell whether the crystal would distort."]}, "run_times": {"this_property": ["r²SCAN DFPT Raman tensors and χ⁽²⁾ with their ground state (8 atoms, 4×4×4 k-mesh, 11×11×11 k-mesh for the density and further k-points of its own for the field's response): 7.0 min on 16 vCPUs (AMD EPYC)."]}}